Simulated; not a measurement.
{"formula": "La6HfO12", "space_group": "R-3", "property": "lattice thermal conductivity", "of": {"temperature_K": 300}, "method": {"name": "harmonic phonons by finite displacements in r²SCAN", "program": "Our DFT code for the forces and phonopy 4.13 for the interpolation, with our own scripts for the force constants and sums", "known_error": "In our tests of r²SCAN, 11 of 136 crystals with a measured structure had an imaginary mode, and in 7 crystals whose lowest mode was at 20i to 73i cm⁻¹, VASP's lay within 9 cm⁻¹ of it."}, "notes": ["The electrons are smeared by 0.15 eV, which weakens any anomaly that comes from the Fermi surface.", "The k-points can move a metal's low modes far: in our tests a denser mesh raised one by half in one metal, and made a large imaginary one real in another.", "The spectrum is that of this magnetic state, and weak moments that the real metal lacks could hide an instability.", "The values leave out spin–orbit coupling.", "The remaining notes are on the crystal's structure and ground state.", "Without a U, r²SCAN can turn an insulating oxide or halide with moments into a metal.", "r²SCAN can give a metal moments that are too large, or that the real one lacks, and can choose the wrong order."], "caution": "Some of these results are doubtful; see the notes after them.", "values": {"conductivity_W_per_m_K": null}, "structure": {"cell": {"a": 10.412, "c": 9.898}, "sites": [["La", "18f", 0.0568, 0.2631, 0.657], ["Hf", "3a", 0, 0, 0], ["O", "18f", 0.0427, 0.2278, 0.4029], ["O", "18f", 0.0408, 0.1935, 0.8939]], "relaxed_in": "r²SCAN", "starting_structure": "a calculated one from the Alexandria database"}, "ground_state": {"method": "r²SCAN", "program": "our DFT code", "energy_above_hull_meV_per_atom": 96, "magnetic_order": "ferromagnetic"}, "notes_on_the_results": {"notes": ["No conductivity was calculated, since the Boltzmann equation needs every phonon to be real.", "The imaginary modes weren't calculated again with more k-points, although too few can make one where the bands are steep.", "There are imaginary modes at 4 of the 4 wavevectors that were calculated. The lowest calculated mode is 66i cm⁻¹ at Γ. It has 76% of its kinetic energy on La and 24% on O. O moves furthest. So in r²SCAN the crystal would distort at 0 K, but that functional can invent such a mode in a magnetic metal. In our test it gave a stable ferromagnet (hcp Co) a mode of about 250i cm⁻¹ in two codes, where PBEsol has a real one at 266 cm⁻¹.", "The remaining notes are on the crystal's structure and ground state.", "The ground state's Fermi level lies about 0.2 eV below a gap of about 4.5 eV, with 2 holes between them for every 19 atoms."]}, "run_times": {"this_property": ["Our DFT code, r²SCAN single point, 92 runs (spin-polarised): from 28 s (19 atoms, 144 k-points) to 3.3 min (38 atoms, 72 k-points) on 16 vCPUs (AMD EPYC), summing to 2.8 h.", "phonopy, phonon spectrum and thermal properties from given force constants (19 atoms): 2 s on 4 vCPUs (AMD EPYC).", "phonopy, phonon density of states from given force constants (19 atoms): 2 s on 4 vCPUs (AMD EPYC).", "Together these used 44 vCPU-hours."]}}